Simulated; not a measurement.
{"formula": "SrCu2GeS4", "space_group": "P3_221", "property": "point defect", "of": {"defect": "Sr on Cu's site"}, "method": {"name": "HSE06 supercell at one k-point, with the atoms held where r²SCAN left them after a search in PBEsol, and corrected for its size", "program": "VASP 6.6.1, with our DFT code for the band gap and the permittivities, and pydefect 0.10.1 for the correction", "known_error": "This sort of defect wasn't checked systematically, but donors' levels deeper than 0.1 eV were 0.3 eV from measured ones on average, and anion vacancies' 0.5 eV."}, "notes": ["Charges from +1 to −1 were calculated, in a supercell of 72 atoms whose images lie 10.6 Å apart. There, at one mean-value k-point, away from Γ, VASP relaxed twelve defect structures with PBEsol, and then, with r²SCAN, the best at each charge that the defect held. A relaxation stops, often at its first step in the second functional, once it is predicted to gain under 4 meV more in the first or 8 meV in the second, and that gain is counted. One that runs out of steps may have up to 50 meV left. The size correction (after Kumagai and Oba) uses a static permittivity of 10.7 to 11.0 by axis. Of two sites it is on the one that is lowest at a charge of +1, by 0.01 eV in PBEsol. Its other charges were started only there, and on another site its levels may differ.", "This Sr has its usual valence at a charge of +1, so at −1 the last electrons may be trapped on the host's atoms beside it. Only the nearest neighbours are listed, so longer bonds may be left out.", "The remaining notes are on the crystal's structure and ground state.", "r²SCAN puts Cu's and Ag's filled d levels too high, so such a compound's gap is typically 0.6 to 1.1 eV too narrow, and can close."], "values": {"host_band_gap_eV": 2.39, "stable_charges": [1, -1], "transition_levels": [{"charges": "+1/-1", "above_valence_band_eV": 1.83, "below_conduction_band_eV": 0.55}]}, "structure": {"cell": {"a": 6.138, "c": 15.208}, "sites": [["Sr", "3a", 0.4454, 0, "2/3"], ["Cu", "6c", 0.0752, 0.4237, 0.5782], ["Ge", "3b", 0.2854, 0, "1/6"], ["S", "6c", 0.0371, 0.5277, 0.948], ["S", "6c", 0.1022, 0.7674, 0.5022]], "relaxed_in": "r²SCAN", "starting_structure": "a measured one from the Crystallography Open Database"}, "ground_state": {"method": "r²SCAN", "program": "our DFT code", "energy_above_hull_meV_per_atom": 0, "magnetic_order": "none"}, "notes_on_the_results": {"notes": ["VASP then ran HSE06 on four of the defect's structures and on the perfect cell, with the atoms held. Those are the states that were stable in r²SCAN or might become so, and the hybrid hasn't tested any other charge. The valence-band top is the perfect cell's highest level, moved by r²SCAN's step from its k-point to the true top, and the gap of 2.4 eV is HSE06's by our DFT code.", "As the Fermi level rises through the gap, the defect's charge goes from +1 to −1. (+1/−1) lies 1.83 eV above the valence-band top and 0.55 eV below the conduction-band bottom. It takes more than one electron at once (negative U), and there the charge 0 lies 0.27 eV higher.", "Counting from the valence-band top, the study from r²SCAN's energies, in the same gap, has (+1/−1) at 1.80 eV.", "At a charge of +1, it has 6 S at 2.70 to 3.11 Å, where Cu had 4 S at 2.29 to 2.34 Å, and lies 1.0 Å off the site, and one S atom has moved 1.0 Å away from the defect's site. At a charge of −1, it has 6 S at 2.73 to 3.14 Å, where Cu had 4 S at 2.29 to 2.34 Å, and lies 1.0 Å off the site, and 2 S atoms have moved 0.9 to 1.1 Å off their sites.", "The remaining notes are on the crystal's structure and ground state.", "The crystal's relaxation began in space group P3_2 with 24 atoms in the primitive cell, and ended within 0.03 Å of the higher symmetry of space group P3_221.", "An estimate puts this formula's other structure higher. It rests on a stored DFT result in ABINIT's r²SCAN, shifted by a fit to the scale of our DFT code's r²SCAN. Only the shift depends on a structure that a learned potential relaxed."]}, "run_times": {"this_property": ["Our DFT code, r²SCAN single point, 2 runs (24 atoms): 23 s (72 k-points) and 28 s (32 k-points) on 4 vCPUs.", "Our DFT code, HSE06 single point with band energies (24 atoms, 32 k-points, bands at 4 k-points): 4.4 min on 16 vCPUs (AMD EPYC).", "Our DFT code, r²SCAN single point with band energies (24 atoms, 50 k-points, bands at 4 k-points): 16 s on 16 vCPUs (AMD EPYC).", "Our DFT code, r²SCAN DFPT Γ-point phonons, permittivity and Born charges with their ground state (24 atoms, 36 k-points, further k-points of its own for the field's response): 4.0 min on 16 vCPUs (Intel Xeon).", "pydefect, finite-size charge corrections, 21 runs: 2 to 6 s each on 4 vCPUs, summing to 69 s.", "Its runs, timed or not, include those on the perfect crystal, and the semilocal search for the defect's structures."]}}